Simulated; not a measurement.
{"formula": "In4Sb3P", "space_group": "Pmm2", "property": "a calculation that gave no result", "of": {"calculation": "the Boltzmann equation for a metal", "settings": {"spin-orbit": false, "functional": "r2SCAN"}}, "method": {"name": "An attempt at harmonic phonons and their coupling to the electrons by linear response in r²SCAN, without spin–orbit coupling, and then at the Boltzmann equation", "program": "dft"}, "caution": "The crystal's structure or ground state is in some doubt; see the notes after the results.", "structure": {"cell": {"a": 4.493, "b": 9.01, "c": 6.352}, "sites": [["In", "1a", 0, 0, 0], ["In", "1b", 0, 0.5, 0.047], ["In", "2h", 0.5, 0.2686, 0.4993], ["Sb", "1c", 0.5, 0, 0.264], ["Sb", "2g", 0, 0.261, 0.7627], ["P", "1d", 0.5, 0.5, 0.2613]], "relaxed_in": "r²SCAN+rVV10", "starting_structure": "a calculated one, made by putting other elements into a structure from the Materials Project or the Crystallography Open Database and relaxing it with the learned potential PET-OMat"}, "ground_state": {"method": "r²SCAN+rVV10", "program": "dft", "energy_above_hull_meV_per_atom": 25, "magnetic_order": "none"}, "notes_on_the_results": {"notes": ["No value is given. The calculation couldn't be completed. There were 2 runs, in which the phonons' mesh, the k-points and the Fermi surface's mesh stood for supercells of the following widths. At 11, 33 and 88 Å, the run couldn't be completed. At 13, 38 and 102 Å, the same happened. For the linear response, the crystal was first relaxed again in r²SCAN, where its volume is 1.5% larger. The second relaxation and the linear response have no dispersion forces.", "The remaining notes are on the crystal's structure and ground state.", "The ground state's bands, in r²SCAN+rVV10, touch or overlap only slightly, and that functional can close a real gap."]}, "run_times": {"this_calculation": ["r²SCAN single point, 2 runs (8 atoms): 6 s (36 k-points) and 35 s (320 k-points) on 4 vCPUs.", "r²SCAN relaxation (8 atoms, 140 k-points, 5 steps): 21 s on 4 vCPUs (AMD EPYC 9R14).", "r²SCAN DFPT electron–phonon coupling with its ground state, Boltzmann resistivity and Eliashberg equations, stopped by an error, 2 runs (8 atoms): 20 min (108 k-points, 4-point q-mesh) and 52 min (216 k-points, 8-point q-mesh) on 60 vCPUs (Intel Xeon).", "Together these used 72 vCPU-hours."]}}